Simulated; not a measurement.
{"step": "Ru(CH2CHCH2)(cod)* → Ru(CH2CHCH2)* + cod*", "abbreviations": {"cod": "1,5-cyclooctadiene, C8H12"}, "face": "Ru(0001)", "about": "Part of a network of reactions for the thermal atomic layer deposition of Ru on itself. The slab was cut from the crystal at rev-vdW-DF2's lattice (a = 2.711, c = 4.276 Å), and is 6.4 Å thick, with its lowest 50% of atoms held. In rev-vdW-DF2's tests of this slab with Cl, CO and an adatom, a finer k-mesh than the energies' moved an energy of adsorption by up to 0.01 eV (0.5%), a wider cell (where the site was the same) by 0.01 eV (0.6%), and more held layers by 0.07 eV (3.3%), where the percentages are of those energies' mean size.", "method": "Plane-wave PAW DFT in our DFT code. rev-vdW-DF2 made the structures and vibrations, from starts that learned potentials proposed, and r²SCAN+rVV10, optB88-vdW and RPBE are single points on those structures. optB88-vdW is close kin to rev-vdW-DF2, so their agreement shows little, and RPBE has no dispersion, so it binds large fragments too weakly. A star marks what is adsorbed. Each fragment is alone in its cell on a clean face, where a film that grows is crowded and rough. Energies are electronic, with no zero-point energy unless they say so. The slab is Ru100, with its lowest 50 atoms held, in a cell of 1.59 nm² by 27.5 Å, with a dipole correction. Its k-mesh is 2×2 shifted for structures and 3×3 shifted for energies, which are extrapolated from a Gaussian smearing of 0.2 eV. Each energy had a search for lower electronic states. rev-vdW-DF2's also tested for a magnet, and the other methods have spin only where it found one. Wavenumbers are with the slab held still, so by the reduced mass the stretch of a bond to one of its atoms is too low, by up to about half where that atom is much the lighter. Reactants and products are each at their lowest found, and apart, from runs that aren't among those timed here. Atoms count as bonded within 1.22 times the sum of their covalent radii plus 0.1 Å, and hollows of different stacking aren't told apart.", "search": "The learned potential PET-MAD began 32 scans, and refined the lowest, which it also tried at 24 other places. Another learned potential climbed from 32 copies of the lowest tops. DFT tried 4 of the lowest paths, and a lower one may exist. Moves between sites and conformers are taken to be faster than the step. One calculator jumped between all these structures, which is the likely cause of any warning on its trajectory's energy.", "known_errors": ["Against 15 barriers of small molecules on Ru, Rh, Ir and NiAl, derived from measurements (three are those of functionals that match molecular beams, one of them RPBE), the mean absolute error was 0.41 eV (46% of the mean size) in rev-vdW-DF2, 0.50 (55%) in r²SCAN+rVV10, 0.35 (39%) in optB88-vdW and 0.16 (18%) in RPBE. On average rev-vdW-DF2 put the 7 from the gas 0.56 eV (77%) too low, the 5 splittings on the surface 0.29 eV (31%) too low and the 3 recombinations 0.28 eV (22%) too high. In rev-vdW-DF2, 29 differences between them of over 0.2 eV (0.87 on average) were 58% off, and 86% had the right sign. So rev-vdW-DF2 missed our pass mark (0.2 eV and 25%, with differences under 50% off and 85% right in sign). RPBE met it. Trends between faces are barely tested. No measured case had a halogen, a precursor or a large ligand, or was on Mo or a silicide.", "In all 26 whole reactions that were checked against tabulated enthalpies (of metal halides, carbonyls and RuO₄), all four methods put the way from the gaseous precursor to the film too far uphill, by a mean 1.6 to 1.9 eV a molecule (47% to 57% of the mean size). Their spread doesn't show this error, and how it's shared among the steps is unknown.", "A random 162 steps were searched again on PET-MAD alone, about three times as hard and from another seed. In rev-vdW-DF2 its top was over 0.1 eV lower (about 14% of a typical barrier) in 24, and that much higher in 11. Only 10 of the lower ones were converged saddles that lead to the products, and those were at most 0.5 eV lower.", "As a test of the program alone, VASP made r²SCAN+rVV10 single points on the same structures for 1099 steps of smaller fragments without spin. Its barriers differed from our DFT code's by a mean 0.004 eV (0.6% of their mean size), and by at most 0.03."], "outcome": "On the lowest proposed path DFT couldn't converge this step's saddle, so the barrier is only an estimate, which may be too high or too low. The top is no stationary point: DFT relaxed it with its reacting coordinates held where PET-MAD's path was highest, and with springs on any other bond within the adsorbate that was about to part. Its distances from the slab were held too, as a first relaxation slid away from that point or was otherwise unsound. ", "reaction_energy_eV": {"rev-vdW-DF2": -0.27, "r²SCAN+rVV10": -0.37, "optB88-vdW": -0.23, "RPBE": -0.31, "range": "0.14 eV, 47% of their mean size (0.14 eV without RPBE)", "signs": "agree"}, "in_rev-vdW-DF2": {"apart": {"Ru(CH2CHCH2)(cod)*": "Ru to 3 Ru; C to 2 Ru; H to 1 Ru; C to 1 Ru (×2)", "Ru(CH2CHCH2)*": "Ru to 3 Ru", "cod*": "C to 2 Ru (×4); H to 1 Ru (×4)"}, "at_the_top": {"bonds_to_the_slab_Å": {"Ru1–Ru(s)": [2.36, 2.39, 2.45], "C7–Ru(s)": [2.24]}, "own_bonds_Å": {"Ru1–C2": 2.23, "C2–C5": 1.4, "C5–C7": 1.45, "C10–C12": 1.35, "C12–C14": 1.5, "C14–C17": 1.55, "C17–C20": 1.5, "C20–C22": 1.35, "C22–C24": 1.5, "C10–C27": 1.49, "C24–C27": 1.54}, "bader_charge_e": -0.06, "bader_charges_e": {"Ru1": 0.16, "C2": -0.17, "C5": -0.05, "C7": -0.17, "C10": -0.04, "C12": -0.06, "C14": 0.05, "C17": 0.04, "C20": -0.06, "C22": -0.07, "C24": 0.05, "C27": 0.04}, "work_function_eV": {"clean": 5.29, "with_it": 4.15}, "d_band_centre_of_the_bonded_atoms_when_clean_eV": -1.46, "largest_move_of_a_slab_atom_Å": 0.17, "wavenumbers_cm-1": "23i 37 53 58 68 76 85 99 110 123 140 181 198 232 241 242 276 311 317 370 380 431 472 502 626 636 649 658 706 721 795 802 817 831 858 886 889 914 957 965 968 976 982 990 1011 1054 1075 1122 1162 1168 1178 1205 1221 1222 1239 1273 1298 1316 1327 1334 1355 1359 1387 1410 1424 1428 1463 1471 1613 1633 2643 2697 2900 2904 2911 2939 2952 2957 2972 3002 3005 3009 3011 3022 3037 3049 3108"}}, "notes": ["Whatever has over nine atoms other than H is in a wider cell than the rest. Each energy is taken against its own cell's clean slab."], "run_times": ["a search for a fragment's poses with the learned potential PET-MAD (129 atoms): 1,295 s on 16 vCPUs (Intel Xeon).", "a search for a step's saddles with the learned potential PET-MAD (129 atoms): 3,186 s on 16 vCPUs (AMD EPYC).", "rev-vdW-DF2 search for a saddle and its ends in our DFT code, with the learned potential PET-MAD choosing the steps (129 atoms): 7,356 s on 16 vCPUs (AMD EPYC).", "rev-vdW-DF2 relaxation of a slab in our DFT code (100 atoms): 82 s on 16 vCPUs (AMD EPYC).", "rev-vdW-DF2 single point on a slab in our DFT code, with a search for lower electronic states, 3 runs (100 to 129 atoms): 43 to 1,413 s each on 16 vCPUs (AMD EPYC, Intel Xeon).", "r²SCAN+rVV10 single point on a slab in our DFT code, with a search for lower electronic states, 2 runs (100 to 129 atoms): 330 to 3,203 s each on 16 vCPUs (AMD EPYC, Intel Xeon).", "optB88-vdW single point on a slab in our DFT code, with a search for lower electronic states, 2 runs (100 to 129 atoms): 94 to 325 s each on 16 vCPUs (AMD EPYC, Intel Xeon).", "RPBE single point on a slab in our DFT code, with a search for lower electronic states, 2 runs (100 to 129 atoms): 73 to 217 s each on 16 vCPUs (AMD EPYC, Intel Xeon).", "searches for saddles and their ends with a learned potential, and not DFT (129 atoms): 30 s on one shared H100.", "rev-vdW-DF2 relaxation of a held top in our DFT code, with the learned potential PET-MAD choosing the steps (129 atoms): 158 s on 16 vCPUs (AMD EPYC).", "rev-vdW-DF2 force constants of an adsorbate by finite differences in our DFT code, 5 runs (129 atoms): 1,226 to 3,168 s each on 16 vCPUs (AMD EPYC, Intel Xeon)."]}